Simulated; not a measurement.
{"formula": "KZnB3O6", "space_group": "P-1", "property": "electronic permittivity and Born charges", "method": {"name": "HSE06 perturbation theory, with the ions held, on the structure from r²SCAN", "program": "dft", "known_error": "In our tests of HSE06 on 19 crystals without moments, the electronic permittivity was typically 2% from the measured one, and at worst 35% too low."}, "notes": ["The indices and the reflectance, at normal incidence, hold well below the gap and above the vibrations, and the polarisability is by Clausius and Mossotti's relation. A single permittivity is a mean over directions, and the single index and the reflectance follow from the mean electronic permittivity. The principal indices are listed lowest first, and the birefringence is their spread.", "Tensors have x along a and y in the plane of a and b, and a Born tensor is that of the atom at its site's listed position, with a row for each direction of the field. An element's sites are numbered in the structure's order.", "The structure's stability wasn't tested in HSE06.", "The remaining notes are on the crystal's structure and ground state.", "The gap in r²SCAN is typically 20 to 30% too narrow, by our tests."], "values": {"electronic_permittivity": 2.4, "refractive_index": 1.55, "principal_refractive_indices": [1.477, 1.569, 1.6], "birefringence": 0.122, "reflectance_below_the_gap": 0.046, "electronic_polarisability_Å3_per_formula_unit": 10.3, "electronic_permittivity_tensor": [[2.41, 0.11, 0.13], [0.11, 2.35, -0.08], [0.13, -0.08, 2.45]], "born_charges_e": [{"site": "K", "mean": 1.2, "tensor": [[1.16, 0.09, -0.05], [0.08, 1.23, 0.01], [-0.04, -0.01, 1.2]]}, {"site": "Zn", "mean": 2.08, "tensor": [[2.01, -0.12, 0.2], [-0.08, 2.14, -0.22], [0.29, 0.02, 2.09]]}, {"site": "B1", "mean": 2.08, "tensor": [[2.11, 1.17, 0.31], [1.07, 2.04, -0.5], [0.22, -0.64, 2.1]]}, {"site": "B2", "mean": 2.02, "tensor": [[1.79, 0.47, 0.71], [0.59, 1.63, -0.58], [0.54, -0.9, 2.65]]}, {"site": "B3", "mean": 2.33, "tensor": [[2.66, 0.29, 0.54], [0.25, 1.94, 0.19], [0.57, 0.04, 2.39]]}, {"site": "O1", "mean": -1.73, "tensor": [[-1.95, -0.7, 0.15], [-0.63, -1.86, 0.52], [0.15, 0.51, -1.37]]}, {"site": "O2", "mean": -1.5, "tensor": [[-1.17, -0.5, 0.04], [-0.49, -1.56, 0.71], [0.07, 0.82, -1.78]]}, {"site": "O3", "mean": -1.63, "tensor": [[-1.18, 0.03, -0.46], [-0.04, -1.35, 0.27], [-0.41, 0.44, -2.35]]}, {"site": "O4", "mean": -1.56, "tensor": [[-1.99, -0.84, -0.37], [-0.78, -1.37, -0.06], [-0.36, -0.04, -1.32]]}, {"site": "O5", "mean": -1.71, "tensor": [[-1.87, 0.25, -0.27], [0.22, -1.78, -0.51], [-0.29, -0.49, -1.49]]}, {"site": "O6", "mean": -1.59, "tensor": [[-1.59, -0.16, -0.8], [-0.2, -1.06, 0.16], [-0.73, 0.25, -2.11]]}]}, "structure": {"cell": {"a": 6.737, "b": 6.927, "c": 7.058, "alpha": 63.16, "beta": 72.05, "gamma": 68.97}, "sites": [["K", "2i", 0.2413, 0.2049, 0.4212], ["Zn", "2i", 0.1733, 0.8522, 0.1284], ["B", "2i", 0.2033, 0.3165, 0.8331], ["B", "2i", 0.2555, 0.6805, 0.5662], ["B", "2i", 0.4039, 0.5055, 0.9057], ["O", "2i", 0.1292, 0.1389, 0.8815], ["O", "2i", 0.1761, 0.4931, 0.6342], ["O", "2i", 0.2198, 0.8513, 0.3798], ["O", "2i", 0.3032, 0.3276, 0.9675], ["O", "2i", 0.3585, 0.5832, 0.0841], ["O", "2i", 0.3617, 0.6862, 0.7013]], "relaxed_in": "r²SCAN", "starting_structure": "a measured one from the Crystallography Open Database"}, "ground_state": {"method": "r²SCAN", "program": "dft", "energy_above_hull_meV_per_atom": 6, "magnetic_order": "none"}, "run_times": {"this_property": ["HSE06 single point (22 atoms, 12 k-points): 12 s on 16 vCPUs (AMD EPYC).", "HSE06 DFPT permittivity and Born charges with their ground state (22 atoms, 12 k-points, further k-points of its own for the field's response): 66 s on 16 vCPUs (AMD EPYC).", "Together these used 21 vCPU-minutes."]}}